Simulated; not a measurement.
{"formula": "MgCu4In", "space_group": "F-43m", "property": "surface energy and work function", "of": {"face": "(1 1 1)", "terminations": ["3 Cu, with In at 1.51 Å beneath it as cut", "Mg, with Cu at 0.50 Å beneath it as cut"]}, "method": {"name": "r²SCAN on a slab", "program": "dft", "known_error": "In our r²SCAN tests, work functions were 0.2 eV too low on average and up to 0.7 (37 faces of 16 crystals), and five elements' mean surface energies within 21% of measurement; compounds' are untested."}, "notes": ["The surface stress is rough: in our test on one face of a metal, it went from 0.8 to 1.9 N/m with the mesh and the thickness.", "The cut breaks 28.4 Mg–Cu (2.90 Å), 14.2 Cu–Cu (2.46 Å), 14.2 Cu–In (2.90 Å) and 4.7 Mg–In (3.03 Å) bonds per nm², for the two new faces together.", "The slab's two sides differ, so its energy and stress are their means, and any pair of numbers is in the order of the terminations.", "The slab is bare and stoichiometric. A learned potential (PET-OMat) chose its cut and starting positions, from which r²SCAN relaxed it, with its middle held. A reconstruction may have been missed, and no other thickness was tried."], "values": {"mean_surface_energy_J_per_m2": 1.35, "work_function_eV": [4.43, 3.93], "mean_tensile_surface_stress_averaged_over_directions_N_per_m": 0.3, "outer_atoms_move_out_from_slab_middle_A": [{"Cu": -0.14}, {"Mg": -0.17}]}, "structure": {"cell": {"a": 6.987}, "sites": [["Mg", "4a", 0, 0, 0], ["Cu", "16e", 0.6253, 0.6253, 0.6253], ["In", "4c", 0.25, 0.25, 0.25]], "relaxed_in": "r²SCAN", "starting_structure": "a calculated one from the Materials Project", "slab": {"atoms": 24, "thickness_A": 16.1, "surface_cell": {"a": 4.94, "b": 4.94, "gamma": 120.0}}}, "ground_state": {"method": "r²SCAN", "program": "dft", "energy_above_hull_meV_per_atom": 0, "magnetic_order": "none"}, "notes_on_the_results": {"notes": ["Another cut of this face gives 1.37 J/m², as the mean of its two sides."]}, "run_times": {"this_property": ["The learned potential PET-OMat, first guess at the structure, which DFT may not use (6 atoms): 13 s on 4 vCPUs (AMD EPYC).", "The learned potential PET-OMat, screening and relaxations of candidate slabs, 3 runs (at most 112 atoms): from 41 s (1 face) to 3.0 min (7 faces) on 16 vCPUs, summing to 4.6 min.", "r²SCAN relaxation in a fixed cell, 6 runs (cell with vacuum, 4 steps): from 27 s (24 atoms, 64 k-points) to 75 s (30 atoms, 48 k-points) on 16 vCPUs (AMD EPYC), summing to 5.1 min.", "r²SCAN single point, 7 runs: from 29 s (24 atoms, 121 k-points, cell with vacuum) to 86 s (30 atoms, 88 k-points, cell with vacuum) on 16 vCPUs (AMD EPYC), summing to 6.1 min.", "r²SCAN single point, 3 runs (6 atoms): from 92 s (2,057 k-points) to 3.1 min (2,376 k-points) on 4 vCPUs (AMD EPYC), summing to 6.2 min.", "Together these used 4.6 vCPU-hours.", "These runs were for 6 cuts of its faces together."]}}